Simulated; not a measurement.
{"material": "amorphous SiO₂/largely crystalline HfO₂ with an oxide layer of 75% La and 25% B", "family": "dipole layers between amorphous silica and largely crystalline hafnia", "design": {"dopant": "B", "codopant": "La", "share": 75}, "added_cations_1e14_per_cm2": {"B": 1.81, "La": 5.44}, "method": "Learned potentials made this structure. NEP89 quenched the two films, and PET-MAD relaxed them, and then, with every mass set to 25 u, melted the middle of the stack at 5000 K, held it at 3200 K for 4.5 ps, cooled it to 1400 K in 9 ps and then to 100 K, and relaxed it. r²SCAN at 500 eV (PAW, Γ point, dipole correction) then relaxed it for up to 12 steps, towards 0.12 eV/Å. Atoms tagged 0 stayed where the potentials put them, and those tagged 2 moved as one body. The undoped stacks' and crystalline oxides' values were calculated beforehand in the DFT code, with the same PAW files. A threshold shift is the vacuum step of a blank, which is the same stack with a layer of HfO₂, less this stack's.", "check_against_measurements": "This method missed its check: for six elements, differences between mean shifts were 0.32 V off, where 0.25 was allowed and predicting no change gives 0.44. That supports a large change's direction, and not its size. The other quantities are unchecked.", "limits": "There is no silicon channel, gate metal or fixed charge, and the layer was put at the interface by hand. The potentials have no explicit long-range electrostatics. PET-MAD's energies favour large dipoles more than r²SCAN's do, so it probably exaggerates differences between layers. The slab's free faces can set its gap. The melt's height is fixed by an assumed volume for each oxide, which the added thickness mostly repeats.", "note": "This is one small glass. Its step scatters from glass to glass by 0.6 to 1.2 V, depending on the layer, so only the mean of many is a prediction. A state's shares are as the DFT code divides it among the atoms, and another division would give other shares.", "zero_of_the_shifts": "The blank only adds HfO₂ to HfO₂, which should shift nothing, yet its vacuum step lies 0.26 ± 0.05 V from that of the stack with no layer, for an unknown cause. So the zero of these shifts is unsure by about that much, and those from the blank were mostly more negative than the measured ones.", "threshold_shift_of_all_cells_V": {"mean": -0.609, "standard_error": 0.068, "cells": 127, "mean_from_the_stack_with_no_layer": -0.345}, "r2SCAN": {"vacuum_step_hafnia_less_silica_eV": -1.179, "slab_gap_eV": 4.373, "highest_filled_state_shares": {"O": 0.95, "Si": 0.0, "Hf": 0.05, "La": 0.0, "B": 0.0}, "lowest_empty_state_shares": {"O": 0.49, "Si": 0.01, "Hf": 0.18, "La": 0.29, "B": 0.02}, "threshold_shift_V": 0.077, "largest_force_left_eV_per_angstrom": 0.073, "dopants": {"B": {"effective_coordination_number": 2.97, "oxygen_bond_angstrom": 1.368, "share_of_its_oxygens_on_Si": 0.83, "share_of_its_oxygens_on_Hf": 0.0}, "La": {"effective_coordination_number": 5.33, "oxygen_bond_angstrom": 2.429, "share_of_its_oxygens_on_Si": 0.54, "share_of_its_oxygens_on_Hf": 0.5}}, "Si_O_Si_bridges": 40, "oxygens_on_one_Si": 16, "O_O_bonds": 0}, "structure_from_the_learned_potentials": {"cell_angstrom": [10.5, 10.5, 29.0], "elements": "O Si O Si O O Si Si O Si O Si O O O O Si O O O O Si Si O O O Si O O O O O Si O O O O Si O O O O Si O O Si Si Si O O O Si O O Si O O O O O O Si Si O O O O O Si Si Si Si O O O O O Hf O Hf O Hf O O O O Hf O O O Hf O O O Hf Hf O O O O O Hf O O O Hf O O O O O Hf Hf Hf Hf Hf Hf O O Hf O O O O Hf Hf O Hf O O Hf O Hf O O O O Hf Hf Hf O O O O O La La O O La B O O O O La O O La O La O B O", "tags": "11000111100000111010100001100110101010001001010000001100100111111111110012121112111122121221121111122122122212211212212221221212222211112212121111111111111111111111", "positions_angstrom": [[0.7, 9.552, 15.617], [7.318, 3.718, 10.678], [5.775, 4.204, 5.37], [0.482, 7.724, 6.013], [7.397, 4.171, 7.38], [2.823, 3.734, 9.825], [5.651, 10.174, 10.832], [3.841, 7.106, 11.504], [1.202, 6.049, 13.8], [7.151, 4.893, 5.933], [1.87, 5.605, 8.248], [2.647, 4.184, 8.259], [4.549, 8.046, 6.271], [10.038, 4.964, 7.244], [7.001, 2.676, 9.471], [7.178, 5.23, 10.072], [6.376, 6.533, 9.631], [0.224, 9.252, 5.469], [7.534, 7.69, 9.598], [6.677, 8.81, 7.384], [6.121, 3.588, 11.774], [1.114, 0.074, 5.921], [10.056, 5.0, 5.613], [2.691, 8.866, 8.174], [0.391, 0.531, 7.29], [1.567, 4.124, 12.259], [7.492, 6.829, 14.113], [0.072, 7.45, 7.589], [1.223, 1.496, 5.14], [10.257, 5.937, 9.768], [1.432, 1.859, 11.022], [8.544, 4.627, 5.109], [2.776, 9.092, 9.755], [0.797, 4.043, 5.133], [5.54, 2.313, 14.0], [3.434, 2.932, 5.424], [6.77, 10.165, 9.667], [5.918, 7.465, 6.902], [4.088, 4.281, 7.523], [10.306, 6.548, 5.131], [0.452, 2.994, 18.223], [8.363, 1.619, 7.474], [0.286, 5.98, 8.269], [9.916, 1.058, 9.599], [2.669, 10.062, 5.975], [10.234, 8.419, 16.26], [9.507, 0.617, 8.097], [7.537, 9.067, 8.73], [5.611, 6.534, 8.194], [2.092, 7.518, 5.961], [8.942, 9.605, 8.202], [4.738, 3.371, 6.327], [8.751, 3.612, 11.362], [10.269, 0.07, 12.052], [7.131, 2.637, 7.864], [1.788, 3.089, 7.386], [5.237, 6.836, 10.742], [5.706, 2.26, 7.097], [6.842, 6.506, 5.965], [3.462, 5.786, 12.317], [4.213, 9.759, 10.194], [0.482, 0.585, 10.731], [2.427, 5.062, 13.328], [6.23, 9.213, 12.058], [5.988, 7.559, 13.796], [2.693, 7.64, 10.515], [5.567, 1.083, 11.567], [1.502, 9.95, 10.165], [5.239, 2.41, 12.418], [2.388, 3.088, 11.244], [1.808, 2.898, 5.749], [3.081, 8.616, 6.609], [0.338, 5.496, 18.354], [2.029, 9.066, 23.887], [9.056, 2.801, 19.927], [5.529, 9.064, 23.883], [10.476, 6.995, 15.527], [9.014, 4.279, 18.5], [7.16, 8.272, 18.259], [3.78, 2.667, 23.449], [2.047, 2.832, 20.137], [3.739, 1.604, 19.715], [7.274, 3.02, 18.164], [8.781, 9.108, 16.32], [3.782, 4.136, 22.058], [7.282, 4.135, 22.067], [5.586, 4.197, 18.492], [2.038, 6.623, 23.832], [2.064, 7.992, 19.573], [0.279, 4.139, 22.071], [7.279, 2.662, 23.454], [8.949, 1.606, 15.035], [5.475, 0.264, 20.249], [9.029, 6.622, 23.839], [3.804, 6.932, 19.712], [0.288, 1.587, 19.765], [5.484, 2.753, 19.928], [5.47, 8.066, 20.113], [1.61, 2.032, 15.725], [2.033, 3.815, 23.879], [7.284, 1.41, 21.868], [5.57, 9.492, 18.654], [3.788, 6.665, 21.873], [0.272, 1.413, 21.873], [9.054, 8.064, 19.909], [5.532, 5.254, 22.355], [0.277, 9.385, 22.073], [7.282, 6.663, 21.876], [7.289, 5.494, 18.309], [3.778, 9.384, 22.066], [9.028, 3.814, 23.887], [10.319, 2.001, 16.425], [2.036, 4.26, 18.734], [3.781, 7.916, 23.46], [0.286, 6.951, 19.732], [0.279, 7.918, 23.467], [9.03, 5.255, 22.363], [2.091, 5.561, 20.266], [5.531, 1.371, 23.819], [7.28, 7.915, 23.463], [3.778, 1.41, 21.867], [9.042, 0.26, 20.187], [7.282, 9.382, 22.069], [5.531, 6.62, 23.833], [8.816, 9.511, 18.448], [0.278, 2.667, 23.457], [3.631, 3.021, 18.121], [5.53, 10.498, 22.35], [0.282, 6.665, 21.881], [9.028, 9.066, 23.891], [2.028, 0.002, 22.356], [5.527, 3.813, 23.88], [7.276, 6.887, 19.777], [10.326, 0.546, 17.95], [0.057, 8.253, 17.886], [9.031, 5.557, 20.218], [2.028, 1.375, 23.824], [9.028, 0.002, 22.357], [7.287, 1.688, 19.745], [2.033, 5.255, 22.357], [3.743, 5.54, 18.186], [9.026, 1.372, 23.83], [7.195, 0.292, 18.275], [5.506, 5.513, 20.161], [4.07, 0.379, 18.039], [7.464, 3.79, 15.075], [9.221, 10.107, 13.918], [9.293, 3.81, 16.499], [8.594, 7.895, 13.646], [9.752, 5.555, 11.864], [1.242, 6.744, 15.036], [3.223, 4.519, 14.599], [7.057, 6.229, 15.553], [2.379, 7.108, 15.637], [5.407, 4.173, 16.401], [4.612, 6.422, 15.974], [4.216, 8.152, 17.828], [3.653, 2.705, 12.18], [2.17, 9.502, 17.721], [1.994, 0.31, 19.994], [3.8, 2.516, 15.697], [7.842, 5.447, 13.304], [5.487, 8.376, 12.832], [4.13, 8.276, 12.609]]}, "structure_after_r2SCAN": {"cell_angstrom": [10.5, 10.5, 29.0], "elements": "O Si O Si O O Si Si O Si O Si O O O O Si O O O O Si Si O O O Si O O O O O Si O O O O Si O O O O Si O O Si Si Si O O O Si O O Si O O O O O O Si Si O O O O O Si Si Si Si O O O O O Hf O Hf O Hf O O O O Hf O O O Hf O O O Hf Hf O O O O O Hf O O O Hf O O O O O Hf Hf Hf Hf Hf Hf O O Hf O O O O Hf Hf O Hf O O Hf O Hf O O O O Hf Hf Hf O O O O O La La O O La B O O O O La O O La O La O B O", "tags": "11000111100000111010100001100110101010001001010000001100100111111111110012121112111122121221121111122122122212211212212221221212222211112212121111111111111111111111", "positions_angstrom": [[0.355, 9.604, 15.279], [7.262, 3.738, 10.695], [5.775, 4.204, 5.37], [0.482, 7.724, 6.013], [7.397, 4.171, 7.38], [2.774, 3.668, 9.802], [5.625, 10.257, 10.722], [3.81, 7.235, 11.503], [1.057, 6.276, 13.577], [7.151, 4.893, 5.933], [1.87, 5.605, 8.248], [2.647, 4.184, 8.259], [4.549, 8.046, 6.271], [10.038, 4.964, 7.244], [6.99, 2.699, 9.47], [7.122, 5.256, 10.093], [6.335, 6.562, 9.648], [0.224, 9.252, 5.469], [7.503, 7.714, 9.626], [6.677, 8.81, 7.384], [6.019, 3.6, 11.749], [1.114, 0.074, 5.921], [10.056, 5.0, 5.613], [2.691, 8.866, 8.174], [0.391, 0.531, 7.29], [1.479, 4.323, 12.108], [7.346, 6.87, 13.972], [0.072, 7.45, 7.589], [1.223, 1.496, 5.14], [10.226, 5.957, 9.75], [1.252, 1.939, 11.189], [8.544, 4.627, 5.109], [2.768, 9.143, 9.733], [0.797, 4.043, 5.133], [5.407, 2.173, 13.875], [3.434, 2.932, 5.424], [6.812, 10.222, 9.634], [5.918, 7.465, 6.902], [4.088, 4.281, 7.523], [10.306, 6.548, 5.131], [0.25, 3.061, 17.884], [8.363, 1.619, 7.474], [0.286, 5.98, 8.269], [9.917, 1.108, 9.572], [2.669, 10.062, 5.975], [9.908, 8.48, 15.946], [9.507, 0.617, 8.097], [7.537, 9.067, 8.73], [5.611, 6.534, 8.194], [2.092, 7.518, 5.961], [8.942, 9.605, 8.202], [4.738, 3.371, 6.327], [8.672, 3.644, 11.416], [10.152, -0.072, 11.92], [7.131, 2.637, 7.864], [1.788, 3.089, 7.386], [5.201, 6.924, 10.746], [5.706, 2.26, 7.097], [6.842, 6.506, 5.965], [3.465, 5.956, 12.396], [4.272, 9.693, 10.061], [0.441, 0.617, 10.731], [2.268, 5.238, 13.219], [6.221, 9.426, 12.046], [5.924, 7.789, 13.769], [2.627, 7.719, 10.533], [5.334, 1.19, 11.324], [1.597, 10.129, 10.143], [5.088, 2.425, 12.32], [2.253, 3.152, 11.24], [1.808, 2.898, 5.749], [3.081, 8.616, 6.609], [0.076, 5.586, 18.04], [1.753, 9.197, 23.555], [8.81, 2.914, 19.576], [5.253, 9.195, 23.551], [10.261, 7.02, 15.336], [8.762, 4.388, 18.17], [6.887, 8.374, 17.958], [3.504, 2.797, 23.117], [1.786, 2.954, 19.842], [3.461, 1.69, 19.385], [7.019, 3.114, 17.814], [8.441, 9.136, 15.977], [3.506, 4.267, 21.726], [7.005, 4.266, 21.735], [5.328, 4.292, 18.204], [1.762, 6.754, 23.499], [1.802, 8.1, 19.184], [0.003, 4.27, 21.738], [7.003, 2.793, 23.121], [8.697, 1.662, 14.754], [5.193, 0.379, 19.915], [8.753, 6.753, 23.506], [3.535, 7.047, 19.388], [0.038, 1.681, 19.43], [5.228, 2.85, 19.608], [5.19, 8.19, 19.806], [1.396, 1.991, 15.424], [1.757, 3.946, 23.547], [7.007, 1.541, 21.535], [5.299, 9.598, 18.338], [3.512, 6.795, 21.541], [-0.004, 1.544, 21.54], [8.786, 8.184, 19.607], [5.256, 5.384, 22.023], [0.001, 9.515, 21.741], [7.006, 6.793, 21.544], [7.024, 5.58, 18.025], [3.502, 9.515, 21.734], [8.751, 3.944, 23.555], [10.102, 2.059, 16.109], [1.775, 4.36, 18.431], [3.505, 8.046, 23.128], [0.02, 7.064, 19.396], [0.003, 8.049, 23.134], [8.753, 5.385, 22.031], [1.816, 5.691, 19.939], [5.255, 1.501, 23.487], [7.004, 8.045, 23.131], [3.502, 1.54, 21.535], [8.76, 0.377, 19.856], [7.006, 9.513, 21.736], [5.255, 6.751, 23.5], [8.542, 9.611, 18.143], [0.002, 2.797, 23.125], [3.37, 3.113, 17.828], [5.254, 10.629, 22.018], [0.005, 6.796, 21.549], [8.751, 9.196, 23.559], [1.752, 0.132, 22.024], [5.251, 3.943, 23.548], [7.011, 6.995, 19.46], [10.042, 0.632, 17.626], [-0.252, 8.362, 17.573], [8.772, 5.678, 19.886], [1.752, 1.505, 23.492], [8.752, 0.133, 22.024], [7.032, 1.797, 19.403], [1.756, 5.386, 22.025], [3.497, 5.63, 17.881], [8.75, 1.502, 23.498], [6.917, 0.397, 17.94], [5.232, 5.632, 19.845], [3.798, 0.477, 17.674], [7.219, 3.797, 14.86], [8.772, 10.169, 13.613], [9.094, 3.884, 16.183], [8.527, 7.807, 13.392], [9.547, 5.73, 11.83], [1.041, 6.923, 14.84], [2.907, 4.645, 14.547], [6.921, 6.28, 15.404], [2.154, 7.355, 15.446], [5.164, 4.252, 16.115], [4.413, 6.505, 15.732], [3.99, 8.233, 17.494], [3.51, 2.808, 12.21], [1.921, 9.532, 17.269], [1.73, 0.423, 19.663], [3.563, 2.543, 15.474], [7.524, 5.498, 13.11], [5.442, 8.58, 12.786], [4.1, 8.48, 12.528]]}, "run_times": ["melt and quench of 2 cells with the learned potential PET-MAD, 64 runs (164 atoms): 2,073 to 5,187 s each on 4 vCPUs (AMD EPYC, Intel Xeon).", "r²SCAN relaxation, 127 runs (164 atoms): 141 to 1,256 s each on 16 vCPUs (AMD EPYC, Intel Xeon).", "HSE06 single point, 4 runs (164 atoms): 614 to 1,033 s each on 16 vCPUs (Intel Xeon)."]}